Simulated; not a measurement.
{"formula": "K2ReF6", "space_group": "P-3m1", "property": "band gap", "method": {"name": "HSE06, without phonons or spin–orbit coupling", "program": "our DFT code", "known_error": "In our one test on a magnet of a 4d or 5d metal HSE06's gap was about 2 eV wider than the measured one, and in 44 magnetic insulators of 3d metals it missed by 0.7 eV on average."}, "notes": ["Whether the gap is direct is judged in the zone of the magnetic cell, which is twice as large as the crystal's primitive cell and folds its bands.", "Excitations within a partly filled d shell can absorb light far below this gap.", "Spin–orbit coupling, which is left out, may change this gap.", "The remaining notes are on the crystal's structure and ground state.", "The magnetic orders were compared without spin–orbit coupling, which is strong on Re, and can change which is lowest.", "r²SCAN can choose the wrong magnetic order, or give one to a crystal that really has none."], "caution": "The crystal's structure or ground state is in some doubt; see the notes after the results.", "values": {"band_gap_eV": 4.1, "gap_type": "indirect", "least_direct_gap_eV": 4.15, "band_gap_with_spin_orbit_eV": null}, "structure": {"cell": {"a": 5.851, "c": 4.523}, "sites": [["K", "2d", "1/3", "2/3", 0.2909], ["Re", "1a", 0, 0, 0], ["F", "6i", 0.164, 0.836, 0.7699]], "relaxed_in": "r²SCAN", "starting_structure": "a measured one from the Crystallography Open Database"}, "ground_state": {"method": "r²SCAN", "program": "our DFT code", "energy_above_hull_meV_per_atom": 0, "band_gap_eV": 2.63, "band_gap_with_spin_orbit_eV": 2.31, "magnetic_order": "antiferromagnetic"}, "notes_on_the_results": {"notes": ["HSE06 with spin–orbit coupling isn't set up here for magnets. The change that the coupling makes in r²SCAN would leave a gap of 3.79 eV, but what it does to this partly filled shell there needn't hold in HSE06.", "The remaining notes are on the crystal's structure and ground state.", "Only estimates put some other structures of this formula higher, so one may still be lower. They rest partly on stored DFT results in our DFT code's r²SCAN+rVV10 and VASP's r²SCAN, shifted by a fit to the scale of our DFT code's r²SCAN, and partly on a structure that a learned potential relaxed, and DFT didn't."]}, "run_times": {"this_property": ["Our DFT code, HSE06 single point with band energies (18 atoms, 30 k-points, bands at 5 k-points, spin-polarised): 48 s on 16 vCPUs (Intel Xeon)."]}}